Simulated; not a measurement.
{"formula": "Cu2SiS3", "space_group": "Cmc2_1", "property": "orbital make-up of the electronic states", "method": {"name": "r²SCAN, with Löwdin's projections of the states", "program": "our DFT code", "known_error": "In our tests on 61 crystals, our DFT code and VASP agreed within 0.05 eV on a centre and 1 point on a share nine times in ten, but another choice of orbitals often changes a share by 10 to 60% of itself, and typically moves a centre by 0.1 eV, or by 0.3 for an early metal's d and 0.7 for a metal's p."}, "notes": ["Our DFT code projects the states on free atoms' orbitals, made orthogonal by Löwdin's method, and our own script averages over energy, so counts and shares are approximate.", "A shell's centre is the mean energy of the middle 80% of its filled states, over all its element's atoms, and its marks are the means around their 10% and 90% points. Its count includes its share of the bonds, so a formally empty shell has one too.", "Energies are from the valence-band top, and states are counted down to −12 eV, or −17 for Si 3p and S 3p. A shell may have gaps between its marks, so its centre is a mean and needn't be a level. Weight in a distant band can pull a mark far out, and the centre too.", "The shares of the highest filled and the lowest empty state are means over any states that are degenerate with them. Those within 0.3 eV can differ, since a flatter band nearby can outweigh that state.", "The remaining notes are on the crystal's structure and ground state.", "r²SCAN puts Cu's and Ag's filled d levels too high, so such a compound's gap is typically 0.6 to 1.1 eV too narrow, and can close."], "caution": "Some of these results are doubtful; see the notes after them.", "values": {"filled_shells": {"Cu 3d": {"electrons_per_atom": 9.8, "centre_eV": -1.99, "lower_mark_eV": -4.0, "upper_mark_eV": -0.9}, "Si 3p": {"electrons_per_atom": 2.2, "centre_eV": null, "lower_mark_eV": null, "upper_mark_eV": -2.5}, "S 3p": {"electrons_per_atom": 4.8, "centre_eV": -4.7, "lower_mark_eV": -7.4, "upper_mark_eV": -1.1}}, "shares_within_0.3_eV_of_the_valence_band_top_percent": {"Cu 3d": 52, "S 3p": 42, "Si 3p": 2, "the rest": 4}, "shares_within_0.3_eV_of_the_conduction_band_bottom_percent": {"S 3p": 27, "Si 3p": 22, "Cu 3d": 6, "the rest": 45}, "shares_of_the_highest_filled_state_percent": {"Cu 3d": 51, "S 3p": 46, "Si 3p": 1, "the rest": 3}, "shares_of_the_lowest_empty_state_percent": {"S 3p": 26, "Si 3p": 21, "Cu 3d": 6, "the rest": 46}}, "structure": {"cell": {"a": 10.91, "b": 6.352, "c": 6.043}, "sites": [["Cu", "8b", 0.1614, 0.1637, 0], ["Si", "4a", 0, 0.3309, 0.4711], ["S", "4a", 0, 0.3449, 0.8428], ["S", "8b", 0.1616, 0.1771, 0.3749]], "relaxed_in": "r²SCAN", "starting_structure": "a calculated one from the Materials Project"}, "ground_state": {"method": "r²SCAN", "program": "our DFT code", "energy_above_hull_meV_per_atom": 8, "magnetic_order": "none"}, "notes_on_the_results": {"notes": ["Part of Si 3p lies far down, among the s bands, which pull its lower mark down to −14.8 eV, and can pull its centre too, which comes out at −8.01 eV, so neither is given as a value.", "The rest of the states lies in shells that aren't named, such as most elements' outer s, or in no orbital, as between the atoms. At the conduction-band bottom it is so large that the named shells are a poor description. Most metals' empty p shells aren't projected on, so their neighbours' counts and shares take in part of that weight."]}, "run_times": {"this_property": ["Our DFT code, r²SCAN single point with density of states (12 atoms, 100 k-points, 900-point k-mesh for the density of states): 51 s on 16 vCPUs (AMD EPYC)."]}}